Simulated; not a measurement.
{"conductor": "Rh (fcc)", "boundary": "Σ5 (001) twist boundary", "disorientation_deg": 36.9, "guest": "Ru", "series": ["The resistance that guests add to the Σ5 (001) twist boundary of Rh (fcc)", "The resistance that Ru adds to conductors' grain boundaries"], "method": "Landauer transmission at zero bias between two semi-infinite perfect crystals, from plane-wave PAW DFT in our DFT code, in r²SCAN, PBEsol and LAK (the meta-GGA of Lebeda, Aschebrock and Kümmel), all on one structure. The junction's potential comes from a slab of 140 atoms, with about 15 Å or more of each crystal, k-points that span 38 Å or more, a Gaussian smearing of 0.1 eV and no search for lower electronic states. Each crystal's potential comes from a bulk run of its own. The plane waves fade out smoothly around 450 eV in r²SCAN, 360 eV in PBEsol and 570 eV in LAK. The conductance per area, G, is averaged over the electrons' energies at 300 K, with the atoms at rest, and is summed over 621 inequivalent k-points in r²SCAN, which the program refined. With G₁ and G₂ the perfect crystals' ballistic conductances, the specific resistance is 1/G − (1/G₁ + 1/G₂)/2, a formula that takes the arriving electrons' directions to be randomised. 1 fΩ m² is 10⁻¹⁵ Ω m². Those sizes and methods are of the cell with 2.77 guests per nm². The clean boundary has the same cutoffs, in its own repeat.", "structure_found_by": "The clean boundary is flat, ordered and at 0 K. 1,241 trials on interatomic potentials, ranked by the learned potential PET-MAD, proposed its forms. r²SCAN relaxed the best in a periodic bicrystal, whose boundaries are about 15 Å apart, and this is the lowest that ended soundly, or the simplest that ties with it. It was then set between two perfect crystals at r²SCAN's lattice, which were held at the offset of that bicrystal's grains, and r²SCAN relaxed the 23 Å between them again, in a slab with about 7 Å or more of each. At 1.38 guests per nm², a learned potential proposed the guest's sites, r²SCAN relaxed 13 of them, and the lowest sound one was taken. Each denser cell starts from that site in a smaller repeat, with no new search, so it needn't be the lowest form at its coverage, and whether it would form wasn't calculated. Every cell was relaxed as a bicrystal with guests at one of its two boundaries, whose grains could part and slide, and then between perfect crystals as the clean one was. The guests are an ordered array, and not a random one. The dilute guest had no moment over 0.1 μB, so no cell has spin.", "tests": "On 15 ordered grain boundaries in 11 conductors, 25 Å of each crystal in the slab changed the resistance by at most 0.5%. Relaxing a region about 10 Å thicker around each of those boundaries changed its resistance by at most 2%. As a second code, SIESTA with TBtrans repeated 200 of our smaller ordered boundaries in PBEsol, on the same structures and by the same formula. Of those, 95 had a guest, and 183 were drawn at random. It gave no result on 2 more. Our DFT code's whole resistance differed from SIESTA's by a median 1.3%, and by at most 20%. In seven null tests, in which the guest was the host's own atom in a shaken supercell, the resistance came within 1.5% of the clean boundary's, and our margin for a real change is twice that. Without the refined run, what the guests add in the main method moved by a median 0.2% of the clean boundary's resistance, and by at most 3%, in 51 cells of 19 cases. A null test at copper's coherent twin was then 3.6% off, so without that run the margin is 7% at a boundary that reflects under a tenth.", "lab_check": "We found no usable measurement of what a known amount of an impurity adds to a boundary's resistance. On elemental metals' clean boundaries this method missed its lab check, as in earlier studies, since real polycrystals resisted up to several times as much.", "the_dilute_site": {"about": "In r²SCAN, PBEsol and RPBE, on r²SCAN's structures, scaled to each method's lattice, at a fixed length and at 0 K. A negative energy favours the boundary over the guest's lowest site in the bulk. In 20 tests, twice the area moved such an energy by about 0.04 eV on average (3 to 6% of the mean size), and by 0.2 eV at most. The lab check above isn't of these energies.", "sort": "in place of Rh", "distance_from_the_boundary's_plane_A": 2.94, "segregation_energy_eV": {"r²SCAN": -0.07, "PBEsol": -0.07, "RPBE": -0.07}}, "by_coverage": [{"guests_per_nm2": 1.38, "guests'_spacing_along_their_rows_and_between_those_A": [8.5, 8.5], "doubts": ["Some of these results are doubtful; see the notes after them."], "results": {"r²SCAN": {"specific_resistance_fOhm_m2": 0.414, "conductance_per_fOhm_m2": 1.199, "perfect_crystal's_ballistic_conductance_per_fOhm_m2": 2.38, "percent_of_channels_reflected": 49.6, "percent_that_must_reflect_for_want_of_a_channel_at_the_same_wavevector_of_this_cell": 3.0, "program's_estimate_of_the_k_sum's_error_in_the_conductance_percent": 0.9}, "PBEsol": {"specific_resistance_fOhm_m2": 0.437, "conductance_per_fOhm_m2": 1.163, "perfect_crystal's_ballistic_conductance_per_fOhm_m2": 2.37, "percent_of_channels_reflected": 50.9, "percent_that_must_reflect_for_want_of_a_channel_at_the_same_wavevector_of_this_cell": 3.0, "program's_estimate_of_the_k_sum's_error_in_the_conductance_percent": 0.9}, "LAK": {"specific_resistance_fOhm_m2": 0.389, "conductance_per_fOhm_m2": 1.241, "perfect_crystal's_ballistic_conductance_per_fOhm_m2": 2.4, "percent_of_channels_reflected": 48.3, "percent_that_must_reflect_for_want_of_a_channel_at_the_same_wavevector_of_this_cell": 3.0, "program's_estimate_of_the_k_sum's_error_in_the_conductance_percent": 1.0}}, "clean_boundary's_specific_resistance_fOhm_m2": {"r²SCAN": 0.398, "PBEsol": 0.421, "LAK": 0.375}, "added_resistance_fOhm_m2": {"r²SCAN": 0.016, "PBEsol": 0.016, "LAK": 0.014}, "added_as_percent_of_the_clean": {"r²SCAN": 4, "PBEsol": 4, "LAK": 4}, "agreement": "All 3 methods with a value have it raise the resistance, by 4%.", "in_r²SCAN": {"guest's_neighbours_within_1.25_times_its_shortest_bonds_A": {"Rh": [2.61, 2.62, 2.63, 2.65, 2.66, 2.67, 2.69, 2.69, 2.69, 2.7, 2.7, 2.76]}, "widening_over_the_clean_boundary_A": -0.01, "grains'_slide_from_the_start_A": 0.02, "largest_change_in_a_distance_under_3.5_A_from_the_start_A": 0.02, "guest's_Bader_charge_e": 0.25}, "notes_on_the_results": {"doubts": ["In r²SCAN and PBEsol and LAK this cell or the clean one lacks the second, refined self-consistent run, so their difference is less sure."]}}, {"guests_per_nm2": 2.77, "guests'_spacing_along_their_rows_and_between_those_A": [6.0, 6.0], "doubts": ["Some of these results are doubtful; see the notes after them."], "results": {"r²SCAN": {"specific_resistance_fOhm_m2": 0.429, "conductance_per_fOhm_m2": 1.178, "perfect_crystal's_ballistic_conductance_per_fOhm_m2": 2.38, "percent_of_channels_reflected": 50.5, "percent_that_must_reflect_for_want_of_a_channel_at_the_same_wavevector_of_this_cell": 5.0, "program's_estimate_of_the_k_sum's_error_in_the_conductance_percent": 0.8}, "PBEsol": {"specific_resistance_fOhm_m2": 0.454, "conductance_per_fOhm_m2": 1.14, "perfect_crystal's_ballistic_conductance_per_fOhm_m2": 2.36, "percent_of_channels_reflected": 51.7, "percent_that_must_reflect_for_want_of_a_channel_at_the_same_wavevector_of_this_cell": 5.0, "program's_estimate_of_the_k_sum's_error_in_the_conductance_percent": 0.9}, "LAK": {"specific_resistance_fOhm_m2": 0.402, "conductance_per_fOhm_m2": 1.22, "perfect_crystal's_ballistic_conductance_per_fOhm_m2": 2.4, "percent_of_channels_reflected": 49.1, "percent_that_must_reflect_for_want_of_a_channel_at_the_same_wavevector_of_this_cell": 4.0, "program's_estimate_of_the_k_sum's_error_in_the_conductance_percent": 0.9}}, "clean_boundary's_specific_resistance_fOhm_m2": {"r²SCAN": 0.398, "PBEsol": 0.421, "LAK": 0.375}, "added_resistance_fOhm_m2": {"r²SCAN": 0.03, "PBEsol": 0.033, "LAK": 0.027}, "added_as_percent_of_the_clean": {"r²SCAN": 8, "PBEsol": 8, "LAK": 7}, "agreement": "All 3 methods with a value have it raise the resistance, by 7% to 8%.", "in_r²SCAN": {"guest's_neighbours_within_1.25_times_its_shortest_bonds_A": {"Rh": [2.61, 2.62, 2.63, 2.65, 2.66, 2.67, 2.69, 2.69, 2.7, 2.7, 2.7, 2.76]}, "widening_over_the_clean_boundary_A": -0.01, "grains'_slide_from_the_start_A": 0.04, "largest_change_in_a_distance_under_3.5_A_from_the_start_A": 0.04, "guest's_Bader_charge_e": 0.25}, "notes_on_the_results": {"doubts": ["In r²SCAN and PBEsol and LAK this cell or the clean one lacks the second, refined self-consistent run, so their difference is less sure."]}}], "the_boundary": {"about": "In r²SCAN, for the clean boundary in the periodic bicrystal. A bond joins atoms within 3.24 Å. An atom is disturbed if its neighbours lie, as a root mean square, over a tenth of the shortest bond from their places in either grain.", "lattice_constants_A": [3.801, 3.801, 3.801], "energy_J_m2": 1.203, "excess_volume_A3_per_A2": 0.25, "repeat's_area_A2": 36.1, "the_boundary's_plane_is": "no mirror or glide plane", "disturbed_atoms_per_nm2": 27.7, "net_bonds_missing_per_nm2": 22.2, "shortest_distances_A": {"bicrystal": {"Rh–Rh": 2.46}, "bulk": {"Rh–Rh": 2.69}}}, "structure_at_2.77_guests_per_nm2": {"guest's_place_among_the_atoms_between_counted_from_0": 24, "repeat_in_the_plane_A": [[6.0093, 0.0, 0.0], [0.0, 6.0093, 0.0]], "lower_crystal": {"fills_the_heights_below_A": 2.978, "vectors_A": [[-1.2019, 2.4037, 0.0], [-2.4037, -1.2019, 0.0], [1.8028, -0.6009, 1.9003]], "atoms_A": [["Rh", 4.805, 2.409, 7.728]]}, "atoms_between_A": [["Rh", 1.2, 3.611, 3.925], ["Rh", 4.804, 2.41, 3.927], ["Rh", 2.398, 1.207, 3.928], ["Rh", -0.003, 0.004, 3.928], ["Rh", 3.602, 4.813, 3.928], ["Rh", 3.0, 3.01, 5.821], ["Rh", 0.598, 1.806, 5.822], ["Rh", 4.202, 0.604, 5.822], ["Rh", 1.798, 5.414, 5.826], ["Rh", 5.404, 4.21, 5.82], ["Rh", 4.809, 2.406, 7.719], ["Rh", -0.006, 0.005, 7.724], ["Rh", 2.406, 1.212, 7.724], ["Rh", 3.595, 4.807, 7.725], ["Rh", 1.192, 3.611, 7.721], ["Rh", 4.202, 0.597, 9.628], ["Rh", 1.793, 5.403, 9.632], ["Rh", 5.411, 4.217, 9.632], ["Rh", 2.982, 3.014, 9.633], ["Rh", 0.607, 1.817, 9.637], ["Rh", 4.817, 2.415, 11.498], ["Rh", 2.392, 1.207, 11.531], ["Rh", 0.015, 5.99, 11.537], ["Rh", 3.567, 4.809, 11.539], ["Ru", 1.19, 3.618, 11.558], ["Rh", 3.009, 2.981, 13.342], ["Rh", 4.221, 0.624, 13.342], ["Rh", 0.577, 1.824, 13.347], ["Rh", 5.384, 4.194, 13.357], ["Rh", 1.805, 5.4, 13.571], ["Rh", 4.854, 2.402, 15.407], ["Rh", 1.273, 1.19, 15.64], ["Rh", 3.638, 5.984, 15.645], ["Rh", 0.064, 4.826, 15.646], ["Rh", 2.432, 3.623, 15.651], ["Rh", 5.455, 0.612, 17.462], ["Rh", 4.258, 4.193, 17.464], ["Rh", 0.638, 3.001, 17.465], ["Rh", 3.067, 1.806, 17.464], ["Rh", 1.853, 5.41, 17.499], ["Rh", 2.453, 3.597, 19.377], ["Rh", 0.041, 4.805, 19.377], ["Rh", 3.663, 0.001, 19.377], ["Rh", 1.248, 1.208, 19.377], ["Rh", 4.856, 2.403, 19.378], ["Rh", 4.248, 4.205, 21.279], ["Rh", 3.052, 1.795, 21.279], ["Rh", 0.648, 3.01, 21.278], ["Rh", 1.851, 5.407, 21.283], ["Rh", 5.462, 0.599, 21.278], ["Rh", 4.854, 2.402, 23.179], ["Rh", 3.653, -0.002, 23.183], ["Rh", 2.451, 3.603, 23.184], ["Rh", 1.248, 1.201, 23.183], ["Rh", 0.046, 4.805, 23.184], ["Rh", 0.647, 3.001, 25.077], ["Rh", 5.453, 0.599, 25.077], ["Rh", 4.254, 4.204, 25.077], ["Rh", 3.051, 1.802, 25.077], ["Rh", 1.849, 5.406, 25.079]], "upper_crystal": {"fills_the_heights_above_A": 26.027, "vectors_A": [[-2.4037, 1.2019, 0.0], [-1.2019, -2.4037, 0.0], [1.8028, 0.6009, 1.9003]], "atoms_A": [["Rh", -1.157, 2.401, 23.176]]}}, "run_times": ["r²SCAN relaxation between two leads, in our DFT code (100 atoms): 15 s on one H200.", "r²SCAN relaxation of a bicrystal and its third vector, in our DFT code, 2 runs (150 atoms): 110 to 213 s each on 32 vCPUs (AMD EPYC 9755, Intel Xeon).", "r²SCAN relaxation between two leads, in our DFT code, 2 runs (100 to 200 atoms): 224 to 601 s each on 32 vCPUs (AMD EPYC, Intel Xeon).", "r²SCAN transmission in our DFT code, in which at least one calculation stopped for want of memory (280 atoms): 614 s on 32 vCPUs (AMD EPYC).", "r²SCAN transmission in our DFT code (280 atoms): 486 s on one H100.", "PBEsol transmission in our DFT code, 2 runs (140 to 280 atoms): 3,165 to 6,273 s each on 32 vCPUs (AMD EPYC 9755, Intel Xeon).", "LAK transmission in our DFT code, in which at least one calculation stopped for want of memory: 616 s on 32 vCPUs (AMD EPYC).", "LAK transmission in our DFT code (280 atoms): 359 s on one H100.", "r²SCAN transmission in our DFT code, 2 runs (140 atoms): 1,880 to 1,964 s each on 32 vCPUs (AMD EPYC 9755, Intel Xeon).", "PBEsol transmission in our DFT code (140 atoms): 151 s on one H100.", "LAK transmission in our DFT code, 2 runs (140 atoms): 3,527 to 5,224 s each on 32 vCPUs (Intel Xeon).", "r²SCAN relaxation of a bicrystal and its third vector, in our DFT code, 2 runs (75 atoms): 55 to 421 s each on 16 vCPUs (AMD EPYC, Intel Xeon)."]}